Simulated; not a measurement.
{"formula": "Ag3AsS4", "space_group": "Pmn2_1", "property": "point defect", "of": {"defect": "Si on As's site"}, "method": {"name": "r²SCAN supercell at one k-point, searched from several starting structures in PBEsol, corrected for its size, and set against HSE06's band edges", "program": "VASP 6.6.1, with our DFT code for the band edges and the permittivity, and pydefect 0.10.1 for the correction", "known_error": "Twenty-four acceptors' levels were 0.26 eV from measured ones on average, and mostly too deep; formation energies were 0.5 eV off for Schottky and Frenkel pairs, nearly all in halides, and a like calculation of neutral oxygen vacancies was 0.8 eV off."}, "notes": ["Charges from +3 to −1 were calculated, in a supercell of 48 atoms whose images lie 9.6 Å apart. There, at one mean-value k-point, away from Γ, VASP relaxed 13 defect structures with PBEsol, and then, with r²SCAN, the best at each charge that the defect held. A relaxation stops, often at its first step in the second functional, once it is predicted to gain under 4 meV more in the first or 8 meV in the second, and that gain is counted. One that runs out of steps may have up to 50 meV left. The size correction (after Kumagai and Oba) uses a static permittivity of 9.7 to 10.3 by axis.", "Only the nearest neighbours are listed, so longer bonds may be left out.", "The remaining notes are on the crystal's structure and ground state.", "r²SCAN puts Cu's and Ag's filled d levels too high, so such a compound's gap is typically 0.6 to 1.1 eV too narrow, and can close."], "values": {"host_band_gap_eV": 1.56, "stable_charges": [0, -1], "transition_levels": [{"charges": "0/-1", "above_valence_band_eV": 0.12, "below_conduction_band_eV": 1.44, "kind": "shallow acceptor"}], "formation_energy_with_fermi_level_at_valence_band_top_eV": {"+1": 1.0, "0": 0.83, "-1": 0.95}, "formation_energy_with_fermi_level_in_mid_gap_eV": 0.16, "growth_for_these_energies": {"favours_the_defect": "most", "chemical_potentials_from_elements_at_0_K_eV": {"Si": -2.42, "As": -0.46}, "in_equilibrium_with": ["elemental S", "solid AgAsS₂ from the Materials Project", "solid Ag₈SiS₆ from the Materials Project"]}}, "structure": {"cell": {"a": 7.817, "b": 6.987, "c": 6.615}, "sites": [["Ag", "2a", 0, 0.1495, 0], ["Ag", "4b", 0.2327, 0.3096, 0.46], ["As", "2a", 0, 0.8143, 0.4792], ["S", "2a", 0, 0.1029, 0.6101], ["S", "2a", 0, 0.8132, 0.1485], ["S", "4b", 0.2294, 0.6592, 0.5839]], "relaxed_in": "r²SCAN", "starting_structure": "a measured one from the Crystallography Open Database"}, "ground_state": {"method": "r²SCAN", "program": "our DFT code", "energy_above_hull_meV_per_atom": 0, "magnetic_order": "none"}, "notes_on_the_results": {"notes": ["Aligned by the mean electrostatic potential, HSE06's valence-band top lies 0.47 eV below r²SCAN's, and its conduction-band bottom 0.25 eV above r²SCAN's, whose gap is 0.84 eV with the supercell's settings. Unless it is said below, a deep level stays put while those edges move, so its depth changes by that edge's shift.", "The level (0/−1) is shallow: no deeper state of its hole was found by a search that began in PBEsol, and a hydrogen-like model with a calculated band mass of 0.91 free-electron masses binds it by roughly 0.12 eV. No positive state was found to be stable in the gap (though the crossing (+1/−1) lies only 0.03 eV inside the valence band).", "At a charge of −1, it has 4 S at 2.14 Å, where As had 4 S at 2.20 Å.", "At a charge of +1 it or the atoms near it can rearrange, but the best such structure that was found misses being stable by 0.18 eV where it comes nearest: it has 4 S at 2.07 to 2.18 Å, where As had 4 S at 2.20 Å, and lies 0.4 Å off the site, and one S atom has moved 1.1 Å off its site.", "With the Fermi level less than 0.62 eV below the conduction-band bottom its energy is below zero, so it would form until it had pushed the Fermi level back."]}, "run_times": {"this_property": ["Our DFT code, r²SCAN single point (16 atoms, 36 k-points): 10 s on 4 vCPUs (AMD EPYC).", "Our DFT code, HSE06 single point with band energies (16 atoms, 54 k-points, bands at 2 k-points): 3.8 min on 16 vCPUs (AMD EPYC).", "Our DFT code, r²SCAN single point with band energies (16 atoms, 54 k-points, bands at 4 k-points): 17 s on 4 vCPUs (AMD EPYC).", "Our DFT code, r²SCAN DFPT Γ-point phonons, permittivity and Born charges with their ground state (16 atoms, 72 k-points, 294-point k-mesh for the density and further k-points of its own for the field's response): 5.4 min on 16 vCPUs (AMD EPYC).", "pydefect, finite-size charge corrections, 13 runs: 1 to 3 s each on 4 vCPUs (AMD EPYC), summing to 26 s.", "Its runs, timed or not, include those on the perfect crystal, and any on an element, but not those behind its hull of competing phases."]}}